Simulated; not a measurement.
{"formula": "C14H12Br2N8O4Pd", "space_group": "P-1", "property": "refractive index and optical absorption", "method": {"name": "r²SCAN+rVV10 by independent particles, moved to HSE06's gap, without excitons, local fields, phonons or spin–orbit coupling", "program": "dft", "known_error": "In our tests on three crystals of molecules or rare-gas atoms the refractive index was 6 to 9% too high, partly because their relaxed cells are denser than the measured ones."}, "notes": ["If this gap lies between the filled and the empty d levels of Pd, excitations within that shell can absorb light far below it.", "The onsets rest on HSE06's gap, which is too narrow in such crystals, and leave out excitons, which lower a real edge and so take back much of that error, or reverse it. In our two tests, that gap lay 0.3 and 0.4 eV above the measured edge of absorption.", "Coordinates of k are in the reciprocal axes of the conventional cell."], "caution": "The crystal's structure or ground state is in some doubt; see the notes after the results.", "values": {"refractive_index_at_long_wavelengths": 1.87, "electronic_permittivity": 3.48, "refractive_index_at_589_nm": 1.93, "refractive_index_at_589_nm_by_polarisation": {"at 47° from c": 1.71, "at 43° from a": 2.03, "at 46° from c": 2.05}, "birefringence_at_long_wavelengths": 0.302, "birefringence_at_589_nm": 0.332, "abbe_number": null, "onset_of_direct_absorption_at_1_per_μm_eV": 2.75, "onset_above_band_gap_eV": 0.07, "onset_of_direct_absorption_at_10_per_μm_eV": 3.84, "direct_absorption_at_589_nm_per_μm": 0, "efficiency_of_an_ideal_solar_cell_0.5_μm_thick_by_direct_absorption_percent": 5.1}, "structure": {"cell": {"a": 6.5, "b": 7.519, "c": 10.476, "alpha": 93.54, "beta": 108.45, "gamma": 111.07}, "sites": [["Pd", "1a", 0, 0, 0], ["C", "2i", 0.0714, 0.2888, 0.2651], ["C", "2i", 0.274, 0.3524, 0.2203], ["C", "2i", 0.2794, 0.599, 0.435], ["C", "2i", 0.34, 0.5306, 0.8461], ["C", "2i", 0.3402, 0.1554, 0.5531], ["C", "2i", 0.4701, 0.2932, 0.085], ["C", "2i", 0.4688, 0.5295, 0.2869], ["O", "2i", 0.1011, 0.8646, 0.7801], ["O", "2i", 0.2754, 0.7027, 0.5287], ["N", "2i", 0.0957, 0.4223, 0.3712], ["N", "2i", 0.2779, 0.2392, 0.1179], ["N", "2i", 0.3397, 0.4117, 0.7473], ["N", "2i", 0.4685, 0.6497, 0.3916], ["H", "2i", 0.0406, 0.6184, 0.5915], ["H", "2i", 0.171, 0.1671, 0.5304], ["H", "2i", 0.1848, 0.4835, 0.8748], ["H", "2i", 0.3542, 0.0946, 0.461], ["H", "2i", 0.359, 0.0644, 0.6295], ["H", "2i", 0.4718, 0.1986, 0.0034], ["Br", "2i", 0.1967, 0.8, 0.1197]], "relaxed_in": "r²SCAN+rVV10", "starting_structure": "a measured one from the Crystallography Open Database"}, "ground_state": {"method": "r²SCAN+rVV10", "program": "dft", "energy_above_hull_meV_per_atom": 190, "magnetic_order": "none"}, "notes_on_the_results": {"notes": ["Every transition is moved up by 1.24 eV, which makes the least direct gap 2.72 eV, as in HSE06. The band gap in HSE06 is 2.69 eV, and without phonons nothing is absorbed between the two.", "The transition across r²SCAN+rVV10's least direct gap, at the zone-boundary point k = (0.5, 0, 0), is weak: its Kane energy 2|p|²/m is 0.02 eV, as a mean over polarisations. The first transition at that point whose mean Kane energy is 1 eV or more lies 2.45 eV higher.", "Some polarisation reaches 1 per μm at 2.72 eV, and each has done so by 3.36 eV. But they don't all reach it at once until 3.74 eV.", "Up to 10 eV, the mean ε₂, smoothed by 0.1 eV, has peaks of 6.5 at 5.4 eV, 1.4 at 6.7 eV and 3.7 at 7.7 eV.", "The mean index rises by 0.0648 from 656 to 486 nm, for an Abbe number of 14.4, which doesn't count, since the crystal absorbs at or near those wavelengths.", "Sunlight (AM1.5G) offers 4.1 mA/cm² above the band gap of 2.69 eV, of which a film 500 nm thick on a mirror, with no reflection at its front, absorbs 2.3. With only the radiative loss of a perfect absorber with that gap, a film's efficiency would be 5.1%.", "The remaining notes are on the crystal's structure and ground state.", "Its volume ends 6% smaller than in the measured structure from which it began. The calculation leaves out thermal and zero-point expansion.", "In our tests on crystals of molecules, so narrow a gap in r²SCAN+rVV10 was typically 25 to 40% narrower than HSE06's."]}, "run_times": {"this_property": ["HSE06 single point with band energies (41 atoms, 40 k-points, bands at 5 k-points): 78 s on 32 vCPUs (Intel Xeon).", "r²SCAN+rVV10 single point with independent-particle optics (41 atoms, 48 k-points, 12-point k-mesh for the optics, 192 bands, k·p interpolation between the k-points): 32 s on 16 vCPUs (AMD EPYC).", "r²SCAN+rVV10 single point with independent-particle optics (41 atoms, 48 k-points, 1 k-point for the optics, 55 empty bands): 30 s on 16 vCPUs (AMD EPYC).", "Together these used 58 vCPU-minutes."]}}